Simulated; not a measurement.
{"series": "Wet etching by H₂O₂, keeping its O–O bond, with 3 further water molecules: Si–OH, with OH or OSiH₃ on the centre", "what_changes": "the number of OSiH₃ groups on the centre", "about": "These values are gathered from the members' own records, and the series may have further members that aren't given here. A pair of members is compared in the methods that have both. The methods disagree on it if two put it in opposite orders, each by more than any stated margin, and it's otherwise too close to tell if one is within that margin. Signs are counted likewise. A percentage is null where the mean size is within the margin. Agreement between methods doesn't show that they're right.", "quantities": [{"quantity": "the free-energy barrier at 25 °C, in kJ/mol, as the largest rise from the separate reactants, their complex or an intermediate", "methods_and_checks": ["Each cluster is a free molecule, whose name gives the bond that breaks after a dash, or as atoms 1 and 2 of its SMILES, and one step's rate isn't a film's etch rate. The functionals' values are def2-TZVPD single points by PySCF 2.15.1, in SMD water unless another continuum is named, on B3LYP-D4's structures, which a learned potential proposed, and with B3LYP-D4's vibrations. Any CCSD(T) is Psi4 1.11's DLPNO, with MP2's correction to the basis limit and ωB97M-V's solvation. The separate reactants are the cluster alone, and the etchant with its waters, each at 1 mol/L but for water, which is pure. Every method's barrier is along the path whose top is the lowest found by ωB97M-V, though it may start from a minimum beside that path, and every method's highest free energy is on that same path, which needn't be the lowest by the other methods. These calculations missed their check against measurements. ωB97M-V's barriers are 13 kJ/mol (17%) off on average for molecules in water, and order 49 of 53 clearly different pairs rightly, but its differences are about as far off as the measured ones are large. Against films' etch rates it's 27 kJ/mol (30%) off for Si, Ge and their compounds, and 44 (54%) too low for metals' oxides. It orders only 24 of 35 clear pairs of films rightly, and wrongly makes nitride faster than silica in dilute HF, and Ge slower than Si in H₂O₂."], "members": [{"member": "Si(OH)₃–OH", "note": "Associative.", "ωB97M-V": 77.3, "PBE0-D3(BJ)": 72.1, "r²SCAN-D4": 61.3, "LC-ωPBE-D3(BJ)": 78.3, "CCSD(T)": 84.4, "ωB97M-V in C-PCM": 78.2}, {"member": "Si(OSiH₃)₃–OH", "note": "Associative.", "ωB97M-V": 87.9, "PBE0-D3(BJ)": 84.0, "r²SCAN-D4": 74.5, "LC-ωPBE-D3(BJ)": 86.9, "ωB97M-V in C-PCM": 94.9}], "agreement": {"margin": 4.0, "all methods": {"on_each_member's_sign": {"agree": 2, "disagree": 0}, "on_each_pair's_order": {"agree": 1, "disagree": 0}}, "PBE0-D3(BJ) against ωB97M-V": {"on_each_member's_sign": {"agree": 2, "disagree": 0}, "on_each_pair's_order": {"agree": 1, "disagree": 0}, "mean_difference": -4.55, "mean_absolute_difference_as_percent_of_the_mean_size": 5.5, "mean_absolute_difference_in_changes_between_members_as_percent_of_their_mean_size": 12.3}, "r²SCAN-D4 against ωB97M-V": {"on_each_member's_sign": {"agree": 2, "disagree": 0}, "on_each_pair's_order": {"agree": 1, "disagree": 0}, "mean_difference": -14.7, "mean_absolute_difference_as_percent_of_the_mean_size": 17.8, "mean_absolute_difference_in_changes_between_members_as_percent_of_their_mean_size": 24.5}, "LC-ωPBE-D3(BJ) against ωB97M-V": {"on_each_member's_sign": {"agree": 2, "disagree": 0}, "on_each_pair's_order": {"agree": 1, "disagree": 0}, "mean_difference": 0.0, "mean_absolute_difference_as_percent_of_the_mean_size": 1.2, "mean_absolute_difference_in_changes_between_members_as_percent_of_their_mean_size": 18.9}, "ωB97M-V in C-PCM against ωB97M-V": {"on_each_member's_sign": {"agree": 2, "disagree": 0}, "on_each_pair's_order": {"agree": 1, "disagree": 0}, "mean_difference": 3.95, "mean_absolute_difference_as_percent_of_the_mean_size": 4.8, "mean_absolute_difference_in_changes_between_members_as_percent_of_their_mean_size": 57.5}}}, {"quantity": "the path's highest free energy above the separate reactants at 25 °C, in kJ/mol", "methods_and_checks": ["Each cluster is a free molecule, whose name gives the bond that breaks after a dash, or as atoms 1 and 2 of its SMILES, and one step's rate isn't a film's etch rate. The functionals' values are def2-TZVPD single points by PySCF 2.15.1, in SMD water unless another continuum is named, on B3LYP-D4's structures, which a learned potential proposed, and with B3LYP-D4's vibrations. Any CCSD(T) is Psi4 1.11's DLPNO, with MP2's correction to the basis limit and ωB97M-V's solvation. The separate reactants are the cluster alone, and the etchant with its waters, each at 1 mol/L but for water, which is pure. Every method's barrier is along the path whose top is the lowest found by ωB97M-V, though it may start from a minimum beside that path, and every method's highest free energy is on that same path, which needn't be the lowest by the other methods. These calculations missed their check against measurements. ωB97M-V's barriers are 13 kJ/mol (17%) off on average for molecules in water, and order 49 of 53 clearly different pairs rightly, but its differences are about as far off as the measured ones are large. Against films' etch rates it's 27 kJ/mol (30%) off for Si, Ge and their compounds, and 44 (54%) too low for metals' oxides. It orders only 24 of 35 clear pairs of films rightly, and wrongly makes nitride faster than silica in dilute HF, and Ge slower than Si in H₂O₂."], "members": [{"member": "Si(OH)₃–OH", "ωB97M-V": 77.3, "PBE0-D3(BJ)": 72.1, "r²SCAN-D4": 61.3, "LC-ωPBE-D3(BJ)": 78.3, "CCSD(T)": 84.4, "ωB97M-V in C-PCM": 78.2}, {"member": "Si(OSiH₃)₃–OH", "ωB97M-V": 87.9, "PBE0-D3(BJ)": 84.0, "r²SCAN-D4": 74.5, "LC-ωPBE-D3(BJ)": 86.9, "ωB97M-V in C-PCM": 94.9}], "agreement": {"margin": 4.0, "all methods": {"on_each_member's_sign": {"agree": 2, "disagree": 0}, "on_each_pair's_order": {"agree": 1, "disagree": 0}}, "PBE0-D3(BJ) against ωB97M-V": {"on_each_member's_sign": {"agree": 2, "disagree": 0}, "on_each_pair's_order": {"agree": 1, "disagree": 0}, "mean_difference": -4.55, "mean_absolute_difference_as_percent_of_the_mean_size": 5.5, "mean_absolute_difference_in_changes_between_members_as_percent_of_their_mean_size": 12.3}, "r²SCAN-D4 against ωB97M-V": {"on_each_member's_sign": {"agree": 2, "disagree": 0}, "on_each_pair's_order": {"agree": 1, "disagree": 0}, "mean_difference": -14.7, "mean_absolute_difference_as_percent_of_the_mean_size": 17.8, "mean_absolute_difference_in_changes_between_members_as_percent_of_their_mean_size": 24.5}, "LC-ωPBE-D3(BJ) against ωB97M-V": {"on_each_member's_sign": {"agree": 2, "disagree": 0}, "on_each_pair's_order": {"agree": 1, "disagree": 0}, "mean_difference": 0.0, "mean_absolute_difference_as_percent_of_the_mean_size": 1.2, "mean_absolute_difference_in_changes_between_members_as_percent_of_their_mean_size": 18.9}, "ωB97M-V in C-PCM against ωB97M-V": {"on_each_member's_sign": {"agree": 2, "disagree": 0}, "on_each_pair's_order": {"agree": 1, "disagree": 0}, "mean_difference": 3.95, "mean_absolute_difference_as_percent_of_the_mean_size": 4.8, "mean_absolute_difference_in_changes_between_members_as_percent_of_their_mean_size": 57.5}}}, {"quantity": "the free energy of the whole reaction with the neutral reagent, between separate molecules with no explicit water at 25 °C, in kJ/mol", "methods_and_checks": ["Each cluster is a free molecule, whose name gives the bond that breaks after a dash, or as atoms 1 and 2 of its SMILES, and one step's rate isn't a film's etch rate. The functionals' values are def2-TZVPD single points by PySCF 2.15.1, in SMD water unless another continuum is named, on B3LYP-D4's structures, which a learned potential proposed, and with B3LYP-D4's vibrations. Any CCSD(T) is Psi4 1.11's DLPNO, with MP2's correction to the basis limit and ωB97M-V's solvation. The separate reactants are the cluster alone, and the etchant with its waters, each at 1 mol/L but for water, which is pure.", "Against eight measured equilibria, ωB97M-V's net reactions are 28 kJ/mol (109%) too favourable for the four in which HF replaces a borate's OH, and 6 (47%) off on average for the rest."], "members": [{"member": "Si(OH)₃–OH", "ωB97M-V": 23.8, "PBE0-D3(BJ)": 25.2, "r²SCAN-D4": 21.8, "LC-ωPBE-D3(BJ)": 26.2, "CCSD(T)": 22.7, "ωB97M-V in C-PCM": 22.8}, {"member": "Si(OSiH₃)₃–OH", "ωB97M-V": 24.6, "PBE0-D3(BJ)": 27.4, "r²SCAN-D4": 23.2, "LC-ωPBE-D3(BJ)": 28.0, "CCSD(T)": 23.3, "ωB97M-V in C-PCM": 23.7}], "agreement": {"margin": 4.0, "all methods": {"on_each_member's_sign": {"agree": 2, "disagree": 0}, "on_each_pair's_order": {"agree": 0, "disagree": 0, "too_close_to_tell": 1}}, "PBE0-D3(BJ) against ωB97M-V": {"on_each_member's_sign": {"agree": 2, "disagree": 0}, "on_each_pair's_order": {"agree": 0, "disagree": 0, "too_close_to_tell": 1}, "mean_difference": 2.1, "mean_absolute_difference_as_percent_of_the_mean_size": 8.7, "mean_absolute_difference_in_changes_between_members_as_percent_of_their_mean_size": null}, "r²SCAN-D4 against ωB97M-V": {"on_each_member's_sign": {"agree": 2, "disagree": 0}, "on_each_pair's_order": {"agree": 0, "disagree": 0, "too_close_to_tell": 1}, "mean_difference": -1.7, "mean_absolute_difference_as_percent_of_the_mean_size": 7.0, "mean_absolute_difference_in_changes_between_members_as_percent_of_their_mean_size": null}, "LC-ωPBE-D3(BJ) against ωB97M-V": {"on_each_member's_sign": {"agree": 2, "disagree": 0}, "on_each_pair's_order": {"agree": 0, "disagree": 0, "too_close_to_tell": 1}, "mean_difference": 2.9, "mean_absolute_difference_as_percent_of_the_mean_size": 12.0, "mean_absolute_difference_in_changes_between_members_as_percent_of_their_mean_size": null}, "CCSD(T) against ωB97M-V": {"on_each_member's_sign": {"agree": 2, "disagree": 0}, "on_each_pair's_order": {"agree": 0, "disagree": 0, "too_close_to_tell": 1}, "mean_difference": -1.2, "mean_absolute_difference_as_percent_of_the_mean_size": 5.0, "mean_absolute_difference_in_changes_between_members_as_percent_of_their_mean_size": null}, "ωB97M-V in C-PCM against ωB97M-V": {"on_each_member's_sign": {"agree": 2, "disagree": 0}, "on_each_pair's_order": {"agree": 0, "disagree": 0, "too_close_to_tell": 1}, "mean_difference": -0.95, "mean_absolute_difference_as_percent_of_the_mean_size": 3.9, "mean_absolute_difference_in_changes_between_members_as_percent_of_their_mean_size": null}}}]}